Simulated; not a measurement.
{"formula": "Cu2ZnSnS4", "space_group": "Pmn2_1", "property": "Seebeck coefficient against doping and temperature", "of": {"carriers": "electrons"}, "method": {"name": "Boltzmann equation at a constant relaxation time, on HSE06's bands with spin–orbit coupling, as our own script fitted them to its levels and r²SCAN's", "program": "The DFT code and BoltzTraP2 26.3.1", "known_error": "In our tests on 16 doped crystals with gaps under 1 eV in r²SCAN, it missed 66 measured coefficients by 20 μV/K in the median, and nine in ten by under 70."}, "notes": ["BoltzTraP2 interpolated the bands from 112 k-points that symmetry leaves distinct, and misses further points near the edges by about 2 meV.", "Each mass is that of one parabolic band with as many electrons and the same conductivity or Seebeck coefficient.", "The values without an axis are for grains of all orientations side by side.", "While one sign of carrier conducts, the coefficient depends on how the relaxation time changes with energy, and not on its length. The second set of values has scattering in proportion to the density of states, which in doped crystals missed measurements by more, nearly always falling short, and sometimes had the wrong sign.", "Doping only moves the Fermi level in the static crystal's bands, which is crude at 10²¹ per cm³. Phonon drag and polarons are left out, and whether the crystal can be so doped or so heated isn't calculated.", "The remaining notes are on the crystal's structure and ground state.", "A real form can lie above another if it is made at high pressure or temperature. DFT can also misrank two forms, as r²SCAN puts rutile above anatase, and hcp Co above bcc.", "r²SCAN puts Cu's and Ag's filled d levels too high, so such a compound's gap is typically 0.6 to 1.1 eV too narrow, and can close."], "caution": "Some of these results are doubtful; see the notes after them.", "structure": {"cell": {"a": 7.607, "b": 6.615, "c": 6.304}, "sites": [["Cu", "4b", 0.2508, 0.1683, 0], ["Zn", "2a", 0, 0.3341, 0.4953], ["Sn", "2a", 0, 0.664, 0.9957], ["S", "2a", 0, 0.3177, 0.867], ["S", "2a", 0, 0.671, 0.383], ["S", "4b", 0.2432, 0.1554, 0.3628]], "relaxed_in": "r²SCAN", "starting_structure": "a calculated one from the Materials Project"}, "values": {"net_doping_per_cm3": [1e+18, 1e+19, 1e+20, 1e+21], "seebeck_coefficient_microvolt_per_K": {"300 K": [-280, -113, -32, null], "600 K": [-375, -190, -66, null], "900 K": [-438, -248, -108, null]}, "seebeck_coefficient_with_scattering_by_density_of_states_microvolt_per_K": {"300 K": [-226, -71, -7, null], "600 K": [-314, -132, -15, null], "900 K": [-368, -178, -30, null]}, "seebeck_coefficient_by_axis_microvolt_per_K": {"a": {"300 K": [-282, -115, -34, null], "600 K": [-378, -193, -74, null], "900 K": [-447, -258, -129, null]}, "b": {"300 K": [-278, -111, -28, null], "600 K": [-371, -185, -57, null], "900 K": [-429, -238, -90, null]}, "c": {"300 K": [-280, -114, -33, null], "600 K": [-376, -190, -64, null], "900 K": [-436, -246, -98, null]}}, "conductivity_over_relaxation_time_1e18_per_ohm_m_s": {"300 K": [0.14, 1.3, 9.2, null], "600 K": [0.12, 1.2, 8.7, null], "900 K": [0.11, 1.0, 7.8, null]}, "conductivity_over_relaxation_time_by_axis_1e18_per_ohm_m_s": {"a": {"300 K": [0.14, 1.3, 9.8, null], "600 K": [0.13, 1.2, 9.4, null], "900 K": [0.11, 1.1, 8.8, null]}, "b": {"300 K": [0.12, 1.1, 7.3, null], "600 K": [0.11, 1.0, 6.8, null], "900 K": [0.092, 0.87, 6.0, null]}, "c": {"300 K": [0.16, 1.4, 10, null], "600 K": [0.14, 1.3, 9.9, null], "900 K": [0.12, 1.2, 8.7, null]}}, "undoped_seebeck_coefficient_microvolt_per_K": {"900 K": -447}, "undoped_seebeck_coefficient_with_scattering_by_density_of_states_microvolt_per_K": {"900 K": -682}, "undoped_seebeck_coefficient_by_axis_microvolt_per_K": {"a": {"900 K": -356}, "b": {"900 K": -483}, "c": {"900 K": -514}}, "undoped_conductivity_over_relaxation_time_1e18_per_ohm_m_s": {"900 K": 0.0028}, "undoped_conductivity_over_relaxation_time_by_axis_1e18_per_ohm_m_s": {"a": {"900 K": 0.0031}, "b": {"900 K": 0.0022}, "c": {"900 K": 0.003}}, "undoped_carriers_of_each_sign_per_cm3": {"900 K": 2.1e+16}, "fermi_level_above_the_conduction_band_bottom_eV": {"300 K": [-0.01, 0.08, 0.32, null], "600 K": [-0.09, 0.05, 0.31, null], "900 K": [-0.2, -0.01, 0.27, null]}, "conductivity_mass_in_electron_masses": {"300 K": [0.2, 0.22, 0.31, null], "600 K": [0.23, 0.24, 0.32, null], "900 K": [0.26, 0.27, 0.36, null]}, "seebeck_mass_in_electron_masses": {"300 K": [0.19, 0.19, 0.23, null], "600 K": [0.2, 0.2, 0.24, null], "900 K": [0.22, 0.22, 0.28, null]}, "highest_power_factor_over_relaxation_time_1e10_W_per_m_K2_s": {"300 K": 1.7, "600 K": 5.6, "900 K": 14}, "doping_at_that_power_factor_per_cm3": {"300 K": 7e+18, "600 K": 3e+20, "900 K": 4e+20}, "seebeck_coefficient_at_that_power_factor_microvolt_per_K": {"300 K": -134, "600 K": -57, "900 K": -87}, "with_a_coefficient_of_at_least_100_microvolt_per_K": {"highest_power_factor_over_relaxation_time_1e10_W_per_m_K2_s": {"600 K": 4.6, "900 K": 9.3}, "doping_at_that_power_factor_per_cm3": {"600 K": 2e+19, "900 K": 1e+20}, "seebeck_coefficient_at_that_power_factor_microvolt_per_K": {"600 K": -134, "900 K": -100}}, "gap_of_these_bands_eV": 1.22}, "ground_state": {"method": "r²SCAN", "program": "dft", "energy_above_hull_meV_per_atom": 10, "magnetic_order": "none"}, "notes_on_the_results": {"notes": ["The bands are r²SCAN's, corrected by a fit to HSE06's own levels at 38 k-points. Near the edges the fit misses a point that is left out of it by about 5 meV, on average.", "The bands have a gap of 1.22 eV, against a gap of 0.39 eV in r²SCAN with spin–orbit coupling.", "Within 0.3 eV of their bottom, the conduction bands have minima at Γ (one valley).", "The undoped values hang on the gap, and the coefficient above all on the assumption that electrons and holes have the same relaxation time. At 900 K they hold only for a perfect crystal, since a real one's defects can outnumber so few carriers. At 300 and 600 K the gap is too wide for the sums to give them.", "A null Seebeck coefficient at one doping is where the Fermi level would lie over 0.5 eV beyond the gap, which wasn't calculated.", "The highest power factor is sought among the dopings of 10¹⁷ to 10²¹ per cm³ that give the coefficient the carriers' own sign, and leave the Fermi level within 0.5 eV of the gap. At 600 and 900 K it is still rising at one of those limits. At 600 and 900 K its coefficient is under 100 μV/K in size, so the carriers' own conduction of heat would leave a poor thermoelectric.", "The remaining notes are on the crystal's structure and ground state.", "Another structure of this formula, a measured one (COD 4328658) in space group I-4, lies 8 meV per atom below the crystal."]}, "run_times": {"this_property": ["r²SCAN+SOC single point with band energies, 6 runs (16 atoms, 72 k-points): from 31 s (bands at 8 k-points) to 77 s (bands at 72 k-points) on 16 vCPUs (AMD EPYC), summing to 4.8 min.", "Gaussian-process model of a hybrid's correction to the bands, 3 runs: 1 to 2 s each on 4 vCPUs (Intel Xeon), summing to 4 s.", "HSE06+SOC single point with band energies, 5 runs (16 atoms, 3×3×3 k-mesh, bands at 6 k-points, light settings): 2.7 to 3.0 min each on 32 vCPUs (AMD EPYC), summing to 14 min.", "BoltzTraP2, band interpolation and Boltzmann transport (16 atoms, 18 bands, 112 irreducible k-points): 8 s on 4 vCPUs (Intel Xeon).", "BoltzTraP2, band interpolation and search for valleys (16 atoms, 18 bands, 112 irreducible k-points): 5 s on 4 vCPUs (Intel Xeon).", "Together these used 8.8 vCPU-hours."]}}